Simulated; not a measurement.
{"formula": "MnP2", "space_group": "Pnnm", "property": "relaxed structure and formation energy", "method": {"name": "r²SCAN", "program": "our DFT code", "known_error": "On magnetic metals in our tests, it missed measured formation enthalpies by 0.08 eV per atom and volumes by 2% on average. Its competing phases and elements may have used any of our builds. Put on one zero, their energies agreed within 0.13 meV per atom in nine of ten, but about one magnetic run in fifty ended in another state."}, "notes": ["A learned potential took the relaxation's first steps, and DFT finished it. No distortion of lower symmetry was looked for, except any that an order of spins or orbitals brings, so the crystal may be unstable against one.", "The hull is built from a list of measured and predicted phases of these elements, in the same method. Most of those were relaxed by a learned potential and then loosely by DFT, which in a few left the potential's cell as it was.", "In our tests the cohesive energies of 22 transition metals missed by 0.4 eV per atom on average, and a compound carries its elements' errors in proportion.", "The states at the Fermi level are averaged over about 0.1 eV.", "The formation energy is relative to antiferromagnetic δ-Mn (lower in r²SCAN than its usual form) and black P (measured enthalpies usually start from red P or else from white P, which lies higher).", "The relaxed crystal is itself among the listed phases, one from the Materials Project.", "r²SCAN can give a metal moments that are too large, or that the real one lacks, and can choose the wrong order."], "caution": "Some of these results are doubtful; see the notes after them.", "values": {"formation_energy_eV_per_atom": -0.395, "energy_above_hull_meV_per_atom": 46, "cohesive_energy_eV_per_atom": 3.73, "band_gap_eV": 0.0, "states_at_fermi_level_per_eV_per_atom": 0.31, "unenhanced_sommerfeld_coefficient_mJ_per_K2_per_mol_of_atoms": 0.74, "density_g_per_cm3": 4.77, "volume_Å3_per_atom": 13.57, "magnetic_order": "antiferromagnetic", "kind_of_order_is_decided_in_this_method": true, "net_moment_μB_per_formula_unit": 0.0, "dimensions_of_bonding": 3, "is_polar": false, "nearest_neighbours_Å": {"P–P": 2.24, "Mn–P": 2.3}, "neighbours": {"Mn": "6 P (4 at 2.30 and 2 at 2.35 Å) and 2 Mn at 2.74 Å [MnP₆ octahedron, angles 73 to 107°]", "P": "1 P at 2.24 Å and 3 Mn (2 at 2.30 and 1 at 2.35 Å)"}, "lowest_mixture_of_other_formulas": [{"formula": "MnP4", "space_group": "P-1", "share_of_atoms": 0.556, "formation_energy_eV_per_atom": -0.347, "structure_is_from": "the Materials Project"}, {"formula": "MnP", "space_group": "Pnma", "share_of_atoms": 0.444, "formation_energy_eV_per_atom": -0.558, "structure_is_from": "the Materials Project"}], "energy_above_that_mixture_meV_per_atom": 46}, "structure": {"cell": {"a": 5.079, "b": 5.846, "c": 2.743}, "sites": [["Mn", "2a", 0, 0, 0], ["P", "4g", 0.167, 0.3747, 0]], "relaxed_in": "r²SCAN", "before_relaxation": {"source": "a calculated one from the Materials Project", "space_group": "Pnnm", "cell": {"a": 5.053, "b": 5.809, "c": 2.748}, "sites": [["Mn", "2a", 0, 0, 0], ["P", "4g", 0.1693, 0.375, 0]]}}, "repeats": [{"of": "relaxation and ground state", "report": ["VASP relaxed MnP₂ again in r²SCAN, from our DFT code's structure but with its own starting spins, with VASP's own PAW files and energies of the elements. Our DFT code's values are in brackets.", "It has space group Pnnm, with a = 4.834 Å (5.079 Å), b = 5.858 Å (5.846 Å), c = 3.281 Å (2.743 Å), and no atom shifted by more than 0.052 Å within the cell.", "Formation energy: −0.389 eV per atom (−0.395).", "Volume: 15.49 Å³ per atom (13.57).", "Gap: 0.00 eV (0.00).", "Net moment: 0.00 μB per formula unit (0.00).", "Largest site moment: 2.88 μB (1.68).", "Magnetism: antiferromagnetic, with no net moment. Spins are parallel out to 3.28 Å, and opposed in half of the Mn–Mn pairs at 4.14 Å and in all at 4.83 Å. The spins form alternating (110) layers, 3.7 Å apart. The moments within atomic spheres, whose radii are about 0.4 of each atom's shortest bond and so grow with it, are Mn ±2.88 and ±2.82; P ±0.11 and ±0.03 μB.", "This is the lowest state found from 33 collinear starts. On one structure close to the final one, rougher runs with fewer k-points give the states these energies in meV per Mn, by the share of Mn–Mn pairs that are opposed: this order (none at 3.28 Å, half at 4.14 Å, all at 4.83 Å and all at 5.86 Å), −75; none at 3.28 Å, half at 4.14 Å, all at 4.83 Å and none at 5.86 Å, −45; all at 3.28 Å, half at 4.14 Å, none at 4.83 Å and none at 5.86 Å, −39; none at 3.28 Å, all at 4.14 Å, none at 4.83 Å and none at 5.86 Å, −12.1; parallel, 0. With each relaxed and with the full k-points, this state lies 57 meV per Mn below parallel spins. The list leaves out further states, from −1.2 up.", "This order strains the crystal by up to 0.6%, which is averaged out in the structure above."], "run_times": {"this_calculation": ["The learned potential PET-OMat, finite-difference Hessian to precondition DFT's relaxation, 20 runs: from 8 s to 14 s (both of those: 6 atoms) on 4 vCPUs, summing to 3.5 min."]}}], "notes_on_the_results": {"notes": ["Through its 6 P, Mn shares edges with 2 Mn, and corners with 8 Mn (Mn–P–Mn 124°).", "Learned potentials relaxed some other structures of this formula and put them higher, and DFT didn't calculate them, so one may still be lower. The nearest are in space groups Pa-3 and C2/m, and are estimated to lie about 45 and 80 meV per atom higher.", "In its magnetic order, a distortion strains the crystal by up to 0.4% and shifts atoms by up to 0.01 Å, which is averaged out in the structure that is given."]}, "run_times": {"relaxation_and_ground_state": ["The learned potential PET-OMat, first guess at the structure, which DFT may not use (6 atoms): 12 s on 4 vCPUs (Intel Xeon).", "Our DFT code, r²SCAN single point, 41 runs: from 5 s (6 atoms, 588 k-points, spin-polarised, light settings) to 3.8 min (24 atoms, 320 k-points, spin-polarised) on 4 vCPUs, summing to 19 min.", "Our DFT code, r²SCAN single point (24 atoms, 162 k-points, spin-polarised, light settings): 21 s on 16 vCPUs (AMD EPYC).", "Our DFT code, r²SCAN relaxation, 10 runs (spin-polarised): from 13 s (6 atoms, 480 k-points, 7 steps) to 61 s (12 atoms, 216 k-points, 9 steps) on 4 vCPUs, summing to 5.8 min.", "Our DFT code, r²SCAN relaxation (24 atoms, 160 k-points, spin-polarised, 8 steps): 6 s on one H100 GPU.", "Our DFT code, r²SCAN relaxation (6 atoms, 924 k-points, spin-polarised, 6 steps): 19 s on 16 vCPUs (AMD EPYC).", "Our DFT code, r²SCAN single point with band energies (12 atoms, 576 k-points, bands at 384 k-points, spin-polarised): 48 s on 4 vCPUs (Intel Xeon 6975P-C).", "Together these used 1.9 vCPU-hours and 6 s of an H100."]}}